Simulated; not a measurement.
{"formula": "Ni2Rh4IrPt2", "space_group": "C2/m", "property": "orbital make-up of the electronic states", "method": {"name": "r²SCAN, with Löwdin's projections of the states", "program": "our DFT code", "known_error": "In our tests on 61 crystals, our DFT code and VASP agreed within 0.05 eV on a centre and 1 point on a share nine times in ten, but another choice of orbitals often changes a share by 10 to 60% of itself, and typically moves a centre by 0.1 eV, or by 0.3 for an early metal's d and 0.7 for a metal's p."}, "notes": ["Our DFT code projects the states on free atoms' orbitals, made orthogonal by Löwdin's method, and our own script averages over energy, so counts and shares are approximate.", "A shell's centre is the mean energy of the middle 80% of its filled states, over all its element's atoms, and its marks are the means around their 10% and 90% points. Its count includes its share of the bonds, so a formally empty shell has one too.", "Energies are from the Fermi level, and states are counted down to −12 eV. A shell may have gaps between its marks, so its centre is a mean and needn't be a level. Weight in a distant band can pull a mark far out, and the centre too.", "Densities of states are of both spins, and are converged to about 5%, except beside narrow peaks and in dips. Those at the Fermi level are averaged over about 0.1 eV, so beside a steep edge they take in its tail.", "The rest of the states lies in shells that aren't named, such as most elements' outer s, or in no orbital, as between the atoms. Most metals' empty p shells aren't projected on, so their neighbours' counts and shares take in part of that weight.", "These states are calculated without spin–orbit coupling, which would split Ir 5d and Pt 5d.", "The remaining notes are on the crystal's structure and ground state.", "r²SCAN can give a metal moments that are too large, or that the real one lacks, and can choose the wrong order."], "caution": "The crystal's structure or ground state is in some doubt; see the notes after the results.", "structure": {"cell": {"a": 11.449, "b": 3.786, "c": 5.947, "beta": 108.21}, "sites": [["Ni", "4i", 0.1078, 0, 0.6628], ["Rh", "4i", 0.2217, 0, 0.3425], ["Rh", "4i", 0.4443, 0, 0.6596], ["Ir", "2a", 0, 0, 0], ["Pt", "4i", 0.3344, 0, 0.0037]], "relaxed_in": "r²SCAN", "starting_structure": "a calculated one from the Alexandria database"}, "values": {"filled_shells": {"Ni 3d": {"electrons_per_atom": 8.7, "centre_eV": -2.12, "lower_mark_eV": -4.2, "upper_mark_eV": -0.6}, "Rh 4d": {"electrons_per_atom": 8.2, "centre_eV": -3.07, "lower_mark_eV": -5.6, "upper_mark_eV": -0.6}, "Ir 5d": {"electrons_per_atom": 7.9, "centre_eV": -3.43, "lower_mark_eV": -6.1, "upper_mark_eV": -0.6}, "Pt 5d": {"electrons_per_atom": 8.9, "centre_eV": -3.89, "lower_mark_eV": -6.2, "upper_mark_eV": -1.0}}, "states_at_the_fermi_level_per_eV_per_atom": 1.15, "mean_states_per_eV_per_atom_in_ranges_from_the_fermi_level": {"−1.5 to 0 eV": 1.4, "−0.3 to 0 eV": 1.27, "0 to 0.3 eV": 1.17, "0 to 1.5 eV": 0.86}, "shares_at_the_fermi_level_percent": {"Rh 4d": 44, "Ni 3d": 24, "Pt 5d": 14, "Ir 5d": 13, "the rest": 5}, "states_at_the_fermi_level_per_eV_per_atom_of_its_element": {"Ni 3d": 1.22, "Rh 4d": 1.14, "Ir 5d": 1.29, "Pt 5d": 0.74}}, "ground_state": {"method": "r²SCAN", "program": "our DFT code", "energy_above_hull_meV_per_atom": 69, "magnetic_order": "ferromagnetic", "kind_of_order_is_decided_in_this_method": false}, "notes_on_the_results": {"notes": ["Within 1.5 eV of the Fermi level the density of states, per eV and atom and averaged over about 0.1 eV, is highest (1.63) at −1.40 eV. Within 1.5 eV of the Fermi level it is lowest (0.28) at the upper end of that range.", "The remaining notes are on the crystal's structure and ground state.", "The magnetic order is undecided, since the lowest states are too close to rank with confidence."]}, "run_times": {"this_property": ["Our DFT code, r²SCAN single point with density of states (9 atoms, 700 k-points, 3,888-point k-mesh for the density of states, spin-polarised): 2.5 min on 16 vCPUs (AMD EPYC)."]}}